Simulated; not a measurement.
{"material": "Mg(0001) on Al-ended Ta₂AlC(0001) (211 MAX structure)", "family": "metal films on conducting carbides and nitrides", "design": {"metal": "Mg(0001)", "substrate": "Ta2AlC(0001):Al"}, "interface": "Mg(0001) on Al-ended Ta₂AlC(0001) (211 MAX structure)", "metal_structure": "hcp", "model": "A clean film on a clean face, at 0 K. It is strained to a common cell with at least six of its atoms to a layer, and never to a smaller one or a multiple of that, even where the two lattices match, so it usually meets the face at many different sites. The work of adhesion is the work to part them, or twice the metal's surface energy if that is less. The contact angle follows from it by the Young–Dupré equation.", "method": "r²SCAN+rVV10 with PAW at 450 eV, in the DFT code. The learned potential PET-MAD searched for the face's reconstruction and the film's placing, and DFT relaxed the lowest that it found, with the ceramic's lower half held and the film's outer layers rigid. There is no dipole correction. Each material's crystal and surface energy, and an insulator's band edges, were calculated once beforehand, and aren't among this design's timed runs.", "check_against_measurements": {"summary": "The work of adhesion was compared with published wetting, mostly read at second hand (Samsonov 1980, Xiao 1996, Nicholas 1998, Frage 2002, and others). Nearly all is of liquid drops, whose works were divided by 0.78, the median ratio of the liquids' measured tensions to the calculated surface energies. Only six pairs on these crystals were scored, too few for a verdict. Changes between Ag, Cu, Co and Ni on TiN were 0.89 J/m² off, against 1.68 for predicting none. The one change of substrate was 2.7 J/m² off, against a single doubtful angle for Co on ZrN, so the least change is supported only for a change of metal. On TiN and TiC, Ag, Cu, Co and Sn came out 0.5 to 1.2 J/m² too high. Pairs that reacted in the laboratory or were disputed were left out, though some are allowed here, such as Co on TiC. The angle was not scored, and the height is unchecked. Those six are all on the rock salt structure. Two that were found later, Cu on Mo₂C and Ag on Ti₂SnC, were missed by 0.1 and 0.2 J/m². The second was calculated to wet fully, so its value is just twice silver's surface energy. The other structures are unchecked, as are films of Sb, Bi and compounds.", "properties": {"work of adhesion": {"bar": "missed, with an error in a change of 1.30 J/m² where at most 0.45 was allowed, on 4 independent changes where 8 were needed", "least_change_taken_as_resolved": "1.5 J/m²"}}}, "known_limit": "The work to part is the strained film's, while the metal's surface energy is the unstrained one. The contact angle, the cap on the work of adhesion and any interface energy therefore mix the two, and may be biased where the strain changes the film's area by over 5%, as it does in this cell. The size of that bias wasn't calculated.", "warnings": ["This face's ending names its highest atoms, or an ionic crystal's highest cation, which needn't make up its whole outer plane."], "work_of_adhesion_J_per_m2": 1.33, "work_to_part_J_per_m2": 1.96, "work_to_part_before_sides_relax_J_per_m2": 2.0, "work_to_part_by_PET_MAD_J_per_m2": 1.56, "given_back_as_sides_relax_J_per_m2": {"film": 0.03, "ceramic": 0.01}, "contact_angle_degrees": 0, "metal_surface_energy_J_per_m2": 0.66, "ceramic_surface_energy_mean_of_both_faces_J_per_m2": 2.78, "first_layer_above_highest_ceramic_atom_angstrom": 2.5, "first_layer_to_nearest_ceramic_atom": {"Mg–Al": {"least_angstrom": 2.75, "mean_angstrom": 2.82, "film_atoms": 7, "film_atoms_near_the_least": 7, "near_means_within_angstrom": 0.35}, "Mg–Ta": {"least_angstrom": 4.63, "mean_angstrom": 4.85, "film_atoms": 7, "film_atoms_near_the_least": 6, "near_means_within_angstrom": 0.35}, "Mg–C": {"least_angstrom": 5.96, "mean_angstrom": 6.1, "film_atoms": 7, "film_atoms_near_the_least": 6, "near_means_within_angstrom": 0.35}}, "in_the_top_angstrom_of_a_cell_of_the_bare_face": "1 Al", "area_angstrom2": 57.1, "film_principal_strains": [-0.0362, -0.0362], "angle_as_laid_between_film_shortest_in_plane_bond_and_face_shortest_repeat_degrees": 21.8, "k_mesh": [4, 4, 1], "crystals": ["Ta₂AlC is indexed in P63/mmc, with a = 3.069 Å, c = 13.909 Å, as DFT relaxed it. It started from the Materials Project's entry mp-1025441, which PET-MAD relaxed first."], "structure_relaxed_by_PET_MAD": {"cell_angstrom": [[-7.672, 2.658, 0.0], [-6.137, -5.315, 0.0], [0.0, 0.0, 33.048]], "elements": ["Al", "Al", "Al", "Al", "Al", "Al", "Al", "Ta", "Ta", "Ta", "Ta", "Ta", "Ta", "Ta", "C", "C", "C", "C", "C", "C", "C", "Ta", "Ta", "Ta", "Ta", "Ta", "Ta", "Ta", "Al", "Al", "Al", "Al", "Al", "Al", "Al", "Ta", "Ta", "Ta", "Ta", "Ta", "Ta", "Ta", "C", "C", "C", "C", "C", "C", "C", "Ta", "Ta", "Ta", "Ta", "Ta", "Ta", "Ta", "Mg", "Mg", "Mg", "Mg", "Mg", "Mg", "Mg", "Mg", "Mg", "Mg", "Mg", "Mg", "Mg", "Mg", "Mg", "Mg", "Mg", "Mg", "Mg", "Mg", "Mg", "Mg", "Mg", "Mg", "Mg", "Mg", "Mg", "Mg"], "positions_angstrom": [[-4.56, 0.997, 17.194], [-9.167, -1.8, 17.205], [-7.582, -4.498, 17.18], [-6.115, -1.726, 17.215], [-12.256, -1.809, 17.219], [-3.176, -1.743, 17.189], [-7.77, 0.81, 17.211], [-9.186, -3.544, 14.98], [-7.666, -0.892, 14.995], [-6.12, -3.541, 14.991], [-4.606, -0.869, 14.985], [-10.737, -0.889, 14.99], [-1.539, -0.898, 14.98], [-6.143, 1.769, 14.992], [-10.736, -2.661, 13.734], [-9.202, -0.005, 13.726], [-7.661, -2.66, 13.725], [-6.136, 0.002, 13.724], [-4.595, -2.655, 13.73], [-3.064, 0.0, 13.724], [0.002, 0.0, 13.731], [-4.6, 0.891, 12.461], [-9.204, -1.772, 12.463], [-7.666, -4.431, 12.461], [-6.134, -1.771, 12.462], [-12.272, -1.773, 12.464], [-3.07, -1.771, 12.461], [-7.671, 0.886, 12.462], [-9.206, -3.543, 10.207], [-7.672, -0.886, 10.207], [-6.137, -3.543, 10.207], [-4.603, -0.886, 10.207], [-10.74, -0.886, 10.207], [-1.534, -0.886, 10.207], [-6.137, 1.772, 10.207], [-4.601, 0.886, 7.965], [-9.204, -1.771, 7.965], [-7.67, -4.429, 7.965], [-6.136, -1.771, 7.965], [-12.273, -1.771, 7.965], [-3.067, -1.771, 7.965], [-7.67, 0.886, 7.965], [-10.738, -2.657, 6.7], [-9.204, 0.001, 6.7], [-7.67, -2.657, 6.7], [-6.135, 0.001, 6.7], [-4.601, -2.657, 6.7], [-3.067, 0.001, 6.7], [-13.807, -2.657, 6.7], [-9.203, -3.542, 5.5], [-7.669, -0.885, 5.5], [-6.135, -3.542, 5.5], [-4.6, -0.885, 5.5], [-10.738, -0.885, 5.5], [-1.532, -0.885, 5.5], [-6.135, 1.773, 5.5], [-15.844, -1.459, 19.851], [-10.531, -2.278, 19.668], [-12.922, -0.386, 19.664], [-15.317, 1.563, 19.639], [-9.94, 0.79, 19.797], [-18.579, -2.786, 19.722], [-13.3, -3.336, 19.691], [-13.998, -1.765, 22.343], [-16.42, 0.168, 22.349], [-11.156, -0.621, 22.324], [-13.569, 1.259, 22.323], [-8.272, 0.526, 22.345], [-16.849, -2.908, 22.375], [-11.568, -3.668, 22.316], [-15.752, -1.51, 24.985], [-10.491, -2.27, 24.985], [-12.902, -0.371, 24.985], [-15.313, 1.527, 24.985], [-10.053, 0.768, 24.985], [-18.601, -2.649, 24.985], [-13.341, -3.409, 24.985], [-13.998, -1.763, 27.548], [-16.409, 0.135, 27.548], [-11.149, -0.624, 27.548], [-13.56, 1.274, 27.548], [-8.299, 0.514, 27.548], [-16.848, -2.902, 27.548], [-11.587, -3.662, 27.548]]}, "structure_relaxed_by_DFT": {"cell_angstrom": [[-7.672, 2.658, 0.0], [-6.137, -5.315, 0.0], [0.0, 0.0, 33.048]], "elements": ["Al", "Al", "Al", "Al", "Al", "Al", "Al", "Ta", "Ta", "Ta", "Ta", "Ta", "Ta", "Ta", "C", "C", "C", "C", "C", "C", "C", "Ta", "Ta", "Ta", "Ta", "Ta", "Ta", "Ta", "Al", "Al", "Al", "Al", "Al", "Al", "Al", "Ta", "Ta", "Ta", "Ta", "Ta", "Ta", "Ta", "C", "C", "C", "C", "C", "C", "C", "Ta", "Ta", "Ta", "Ta", "Ta", "Ta", "Ta", "Mg", "Mg", "Mg", "Mg", "Mg", "Mg", "Mg", "Mg", "Mg", "Mg", "Mg", "Mg", "Mg", "Mg", "Mg", "Mg", "Mg", "Mg", "Mg", "Mg", "Mg", "Mg", "Mg", "Mg", "Mg", "Mg", "Mg", "Mg"], "positions_angstrom": [[-4.57, 1.019, 17.154], [-9.216, -1.774, 17.147], [-7.582, -4.479, 17.147], [-6.108, -1.739, 17.153], [-12.235, -1.802, 17.167], [-3.179, -1.773, 17.146], [-7.759, 0.828, 17.152], [-9.197, -3.542, 14.93], [-7.673, -0.887, 14.936], [-6.128, -3.536, 14.935], [-4.602, -0.867, 14.933], [-10.74, -0.883, 14.923], [-1.542, -0.884, 14.933], [-6.145, 1.778, 14.933], [-10.744, -2.657, 13.679], [-9.207, 0.001, 13.674], [-7.667, -2.654, 13.675], [-6.144, 0.007, 13.676], [-4.602, -2.647, 13.678], [-3.07, 0.006, 13.67], [-0.006, 0.006, 13.679], [-4.61, 0.89, 12.419], [-9.208, -1.77, 12.418], [-7.674, -4.425, 12.419], [-6.141, -1.766, 12.421], [-12.28, -1.768, 12.418], [-3.073, -1.768, 12.417], [-7.677, 0.888, 12.42], [-9.206, -3.543, 10.207], [-7.672, -0.886, 10.207], [-6.137, -3.543, 10.207], [-4.603, -0.886, 10.207], [-10.74, -0.886, 10.207], [-1.534, -0.886, 10.207], [-6.137, 1.772, 10.207], [-4.601, 0.886, 7.965], [-9.204, -1.771, 7.965], [-7.67, -4.429, 7.965], [-6.136, -1.771, 7.965], [-12.273, -1.771, 7.965], [-3.067, -1.771, 7.965], [-7.67, 0.886, 7.965], [-10.738, -2.657, 6.7], [-9.204, 0.001, 6.7], [-7.67, -2.657, 6.7], [-6.135, 0.001, 6.7], [-4.601, -2.657, 6.7], [-3.067, 0.001, 6.7], [-13.807, -2.657, 6.7], [-9.203, -3.542, 5.5], [-7.669, -0.885, 5.5], [-6.135, -3.542, 5.5], [-4.6, -0.885, 5.5], [-10.738, -0.885, 5.5], [-1.532, -0.885, 5.5], [-6.135, 1.773, 5.5], [-15.836, -1.489, 19.816], [-10.526, -2.299, 19.627], [-12.926, -0.414, 19.61], [-15.324, 1.547, 19.564], [-9.946, 0.765, 19.747], [-18.57, -2.808, 19.658], [-13.286, -3.352, 19.644], [-13.993, -1.78, 22.294], [-16.42, 0.154, 22.295], [-11.158, -0.635, 22.269], [-13.567, 1.244, 22.268], [-8.276, 0.517, 22.293], [-16.848, -2.919, 22.324], [-11.568, -3.682, 22.266], [-15.747, -1.506, 24.907], [-10.486, -2.265, 24.907], [-12.898, -0.367, 24.907], [-15.309, 1.532, 24.907], [-10.048, 0.772, 24.907], [-18.597, -2.645, 24.907], [-13.336, -3.404, 24.907], [-13.994, -1.759, 27.469], [-16.405, 0.14, 27.469], [-11.144, -0.62, 27.469], [-13.555, 1.278, 27.469], [-8.295, 0.519, 27.469], [-16.843, -2.898, 27.469], [-11.582, -3.657, 27.469]]}, "work_of_adhesion_is_capped": "The calculated work to part is larger than the metal's own work of cohesion, so the work of adhesion is the latter. The work to part is the interface's, and a margin of under about 0.1 J/m² doesn't settle which would break first.", "run_times": ["search of a film's placings with PET-MAD (84 atoms): 44 s on 16 vCPUs (AMD EPYC).", "r²SCAN+rVV10 relaxation of a slab, 5 runs (28 to 84 atoms): 20 to 130 s each on 16 vCPUs (AMD EPYC, Intel Xeon)."]}